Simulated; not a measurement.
{"formula": "Co8Pd", "space_group": "I4/mmm", "property": "magnetocrystalline anisotropy and orbital moments", "method": {"name": "r²SCAN with spin–orbit coupling, in the projected form, by second variation, summed by tetrahedra, without the spins' canting", "program": "dft", "known_error": "On 20 ferromagnetic metals in our tests, given their measured structures and orders, it had the measured easy direction for 16 and the anisotropy constant within a factor of two for 10, but another order can reverse its sign. r²SCAN has no unique form for spins that can tilt. On 60 random magnets with small cells, in the DFT code but with smearing, older PAW data and coarser k-meshes, the spin–orbit part in its multicollinear form, which we trust less, differed from the projected form's by a median of 21%, and had the other sign for 6."}, "notes": ["The anisotropy is for 0 K, and includes the dipolar energy. We haven't tested the orbital moments against measurements.", "An element's sites are numbered as they come in the structure.", "The remaining notes are on the crystal's structure and ground state.", "r²SCAN can give a metal moments that are too large, or that the real one lacks, and can choose the wrong order."], "structure": {"cell": {"a": 7.598, "c": 3.545}, "sites": [["Co", "8h", 0.3275, 0.3275, 0], ["Co", "8i", 0.3382, 0, 0], ["Pd", "2a", 0, 0, 0]], "relaxed_in": "r²SCAN", "starting_structure": "a calculated one from the Alexandria database"}, "values": {"anisotropy_constant_MJ_per_m3": -0.18, "anisotropy_energy_meV_per_magnetic_atom": -0.014, "easy_plane_at_right_angles_to": "c", "direction_is_clear_of_the_k_point_error": true, "field_that_turns_it_out_of_the_plane_T": 0.26, "spin_magnetisation_T": 1.75, "orbital_moments_μB": {"spins along c": {"Co1": 0.08, "Co2": 0.076, "Pd": 0.027}, "spins along a": {"Co1": 0.08, "Co2": 0.08, "Pd": 0.028}}}, "ground_state": {"method": "r²SCAN", "program": "dft", "energy_above_hull_meV_per_atom": null, "magnetic_order": "ferromagnetic"}, "notes_on_the_results": {"notes": ["Spin–orbit coupling is added to the collinear state by second variation. In r²SCAN the spin moments within atomic spheres are Co1 2.01, Co2 1.99, Pd 0.31 μB. The magnetic atoms are taken to be those of Co1 and Co2.", "The spins lie in the plane at right angles to c. Along c they cost 0.0145 meV per magnetic atom more, so K = −0.181 MJ/m³, to within about 0.025 from the k-points and how they are summed.", "In meV per magnetic atom, the energy along a less that along c is made of −0.0135 from spin–orbit coupling in second variation with smearing, −0.0028 from removing the smearing and +0.0018 from the dipolar fields between the atoms (without a sample's shape). Half the change in each element's spin–orbit energy is Co −0.0343, Pd +0.0203. That splits what two elements cause together equally between them, and would add up to the first part if second order were exact.", "Orbital moments are means over a site's atoms, projected on orthogonalised (Löwdin) atomic orbitals, in second variation, and positive where parallel to the atom's spin.", "As a magnet it has no easy axis, and so no magnetic hardness.", "The dipolar part is summed over the spin density of the run without spin–orbit coupling. It leaves out each atom's field on itself, taking an atom to be all the points that lie nearest to it.", "In its projected form, r²SCAN sees the spin density only along the direction that is being tested, so a tilt of the spins away from that direction has no exchange field. Symmetry lets the spins cant when they lie along some of these directions. The projected form leaves out the energy of that canting, which can exceed the whole anisotropy, and reverse its sign.", "The finest k-mesh has 10,125 points. The directions' energies are summed on it by tetrahedra, which have no smearing but converge more slowly with the k-mesh. The density, the spin and orbital moments and the elements' shares have a Gaussian smearing of 0.1 eV. The PAW data and the cutoff, of 561 eV, are the defaults of the DFT code.", "The remaining notes are on the crystal's structure and ground state.", "The energy above the hull isn't given."]}, "run_times": {"this_property": ["r²SCAN single point (9 atoms, 375 k-points, spin-polarised): 37 s on 4 vCPUs (Intel Xeon).", "NumPy and SciPy, dipolar sum over the spin density: 7 s on 4 vCPUs (Intel Xeon).", "r²SCAN single point with force-theorem magnetic anisotropy, continued from the converged state, 2 runs (9 atoms, 375 k-points, spin-polarised): 4.3 min (3,000-point k-mesh for the non-self-consistent bands) and 11 min (10,125-point k-mesh for the non-self-consistent bands) on 4 vCPUs (Intel Xeon).", "Together these used 64 vCPU-minutes."]}}